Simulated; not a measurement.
{"formula": "Ni3TeO6", "space_group": "R3", "property": "sound speeds, the Debye temperature, and rough estimates of the thermal conductivity", "method": {"name": "Christoffel's equation for sound, starting from the crystal as relaxed in vdW-DF3-opt2", "program": "VASP 6.6.1", "run_in": "vdW-DF3-opt2", "by_quantity": ["Debye temperature, longitudinal speed of sound, transverse speed of sound: vdW-DF3-opt2, from the elastic constants"], "in_general": "The elastic constants, from strained cells in the ground state's own method, give the speeds and the Debye temperature. Cahill's model gives the conductivity of a glass, and Slack's formula a rough one for the crystal, with no scattering calculated and the anharmonicity guessed from Poisson's ratio. In our test on 51 measured crystals, with r²SCAN's elastic constants, Slack's was typically off by a factor of 2.6, either way. The ground state's own program gives the stresses. Our own scripts fit the elastic constants to them, and apply the published formulas."}, "structure": {"cell": {"a": 5.111, "c": 13.803}, "sites": [["Ni", "3a", 0, 0, 0], ["Ni", "3a", 0, 0, 0.2022], ["Ni", "3a", 0, 0, 0.4959], ["Te", "3a", 0, 0, 0.6958], ["O", "9b", 0.0284, 0.6721, 0.763], ["O", "9b", 0.0302, 0.3671, 0.2658]], "relaxed_in": "vdW-DF3-opt2", "starting_structure": "a measured one from the Crystallography Open Database"}, "values": {"longitudinal_sound_speed_of_a_polycrystal_in_km/s": 6.59, "shear_sound_speed_of_a_polycrystal_in_km/s": 3.4, "Debye_mean_of_the_sound_speeds_in_km/s": 3.8, "highest_sound_speed_in_any_direction_in_km/s": 6.75, "lowest_sound_speed_in_any_direction_in_km/s": 3.27, "acoustic_impedance_of_a_polycrystal_in_MRayl": 42.0, "Debye_temperature_from_the_elastic_constants_in_K": 518, "least_lattice_thermal_conductivity_at_300_K_by_Cahill's_model_in_W/(m_K)": 1.27, "lattice_thermal_conductivity_at_300_K_by_Slack's_formula_in_W/(m_K)": 7.4}, "notes_on_the_results": {"notes": ["Sound, from the elastic constants by VASP's vdW-DF3-opt2: in a polycrystal 6.59 km/s lengthwise and 3.40 in shear, from a bulk modulus of 179 GPa, a shear modulus of 73.5 GPa and a density of 6.38 g/cm³. Its acoustic impedance is 42.0 MRayl.", "The three waves' speeds in km/s are 6.73, 3.47 and 3.41 along a; 6.19, 3.46 and 3.46 along c. Over all directions they range from 3.27 to 6.75.", "Debye temperature: 518 K, from a mean speed of 3.80 km/s, which is over the single crystal's directions and weights the slowest waves most.", "Cahill's model gives 1.27 W/(m K) at 300 K for the conductivity that its lattice would have as a glass, which is roughly the least that it could have.", "Slack's formula gives 7.4 W/(m K) at 300 K, for 10 atoms in the primitive cell and a Grüneisen parameter of 1.90, which is only guessed from Poisson's ratio, 0.32. No scattering of phonons was calculated."]}, "run_times": {"this_calculation": ["The learned potential PET-OMat, finite-difference Hessian to precondition DFT's relaxation, 5 runs (10 atoms): 10 to 12 s each on 4 vCPUs (AMD EPYC), summing to 58 s.", "VASP, vdW-DF3-opt2 relaxation in a fixed cell for the elastic constants, 5 runs (10 atoms, 11×11×11 k-mesh, spin-polarised): from 10 min (2 steps) to 2.3 h (4 steps) on 16 vCPUs, summing to 8.6 h.", "Together these used 138 vCPU-hours."]}}